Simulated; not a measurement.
{"formula": "Bi12PtCl12", "space_group": "P1", "property": "relaxed structure and formation energy", "method": {"name": "r²SCAN+rVV10", "program": "dft", "known_error": "On crystals of molecules or chains in our tests, it missed measured formation enthalpies by 0.07 eV per atom and volumes by 3% on average. Its competing phases and elements may have used any of our builds. Put on one zero, their energies agreed within 0.13 meV per atom in nine of ten, but about one magnetic run in fifty ended in another state."}, "notes": ["The values with spin–orbit coupling rest on a further run, with no atom moved. All the others leave it out. In our tests on four compounds of Pb, formation energies lay 0.12 eV per atom below measured enthalpies on average without the coupling, and 0.03 below with it.", "The hull is built from a list of measured and predicted phases of these elements, in the same method. Most of those were relaxed by a learned potential and then loosely by DFT, which in a few left the potential's cell as it was.", "In our tests the cohesive energies of 22 transition metals missed by 0.4 eV per atom on average, and a compound carries its elements' errors in proportion.", "Without spin–orbit coupling, which lowers free atoms of Tl, Pb, Bi and Po, the cohesive energy is too high.", "The cohesive energy is relative to free atoms, and not to free molecules.", "A label such as Bi1 counts that element's sites, in the structure's order.", "The formation energy is relative to rhombohedral Bi, fcc Pt and Cl₂ molecules.", "Without spin–orbit coupling, the gap in r²SCAN+rVV10 of a compound of Pb, Bi or Po can be far wider than the real one, as it is in PbTe and Bi₂Te₃.", "With spin–orbit coupling a gap in r²SCAN+rVV10 is usually too narrow, so it needn't be nearer the real one than the gap without."], "caution": "Some of these results are doubtful; see the notes after them.", "values": {"formation_energy_eV_per_atom": -0.797, "energy_above_hull_meV_per_atom": 23, "cohesive_energy_eV_per_atom": 2.89, "band_gap_eV": 1.03, "gap_is_direct": true, "least_direct_gap_eV": 1.03, "density_g_per_cm3": 6.89, "volume_Å3_per_atom": 30.14, "magnetic_order": "none", "formation_energy_with_spin_orbit_eV_per_atom": -0.761, "band_gap_with_spin_orbit_eV": 0.82, "least_direct_gap_with_spin_orbit_eV": 0.83, "dimensions_of_bonding": 0, "is_polar": true, "nearest_neighbours_Å": {"Bi–Pt": 2.73, "Bi–Cl": 2.74, "Bi–Bi": 2.91}, "neighbours": {"Bi1 and Bi11": "3 Bi at 2.91 to 3.11 Å", "Bi2, Bi4, Bi9 and Bi12": "4 Bi at 2.91 to 3.26 Å", "Bi3, Bi5, Bi6, Bi7, Bi8 and Bi10": "1 Pt at 2.73 to 2.74 Å and 4 Cl at 2.74 to 2.86 Å [BiCl₄, flat, with angles of 83 to 178°]", "Pt": "6 Bi (5 at 2.73 and 1 at 2.74 Å) [octahedron]", "Cl1, Cl2, Cl3, Cl4, Cl5, Cl6, Cl7, Cl8, Cl9, Cl10, Cl11 and Cl12": "2 Bi at 2.74 to 2.86 Å (86 to 89° apart)"}, "lowest_mixture_of_other_formulas": [{"formula": "BiCl3", "space_group": "Cmc2_1", "share_of_atoms": 0.64, "formation_energy_eV_per_atom": -1.23, "structure_is_from": "our own calculations"}, {"formula": "Bi", "share_of_atoms": 0.24}, {"formula": "PtBi2", "space_group": "Pbca", "share_of_atoms": 0.12, "formation_energy_eV_per_atom": -0.274, "structure_is_from": "the Materials Project"}], "energy_above_that_mixture_meV_per_atom": 23}, "structure": {"cell": {"a": 9.016, "b": 9.128, "c": 9.172, "alpha": 89.19, "beta": 90.23, "gamma": 86.82}, "sites": [["Bi", "1a", 0, 0, 0], ["Bi", "1a", -0.0237, 0.2396, 0.7876], ["Bi", "1a", 0.1363, 0.5512, 0.2913], ["Bi", "1a", 0.1528, 0.942, 0.7045], ["Bi", "1a", 0.3907, 0.2096, 0.2078], ["Bi", "1a", 0.383, 0.5461, 0.9478], ["Bi", "1a", 0.48, 0.4512, 0.531], ["Bi", "1a", 0.4759, 0.7919, 0.2765], ["Bi", "1a", 0.7185, 0.0057, 0.8157], ["Bi", "1a", 0.7286, 0.4552, 0.184], ["Bi", "1a", 0.8783, 0.7596, 0.644], ["Bi", "1a", 0.8784, 0.0493, 0.508], ["Pt", "1a", 0.4325, 0.5013, 0.2393], ["Cl", "1a", 0.0934, 0.2548, 0.2825], ["Cl", "1a", 0.0801, 0.5757, 0.9908], ["Cl", "1a", 0.1791, 0.5073, 0.5909], ["Cl", "1a", 0.1738, 0.8532, 0.3223], ["Cl", "1a", 0.3507, 0.2536, 0.9007], ["Cl", "1a", 0.4183, 0.8525, 0.9839], ["Cl", "1a", 0.4563, 0.1485, 0.4975], ["Cl", "1a", 0.506, 0.7485, 0.582], ["Cl", "1a", 0.693, 0.1492, 0.1707], ["Cl", "1a", 0.6882, 0.4821, 0.8847], ["Cl", "1a", 0.7843, 0.43, 0.4843], ["Cl", "1a", 0.7734, 0.7498, 0.2035]], "relaxed_in": "r²SCAN+rVV10", "before_relaxation": {"source": "a calculated one from the Materials Project", "space_group": "P1", "cell": {"a": 9.335, "b": 9.415, "c": 9.543, "alpha": 89.43, "beta": 89.44, "gamma": 87.59}, "sites": [["Bi", "1a", 0, 0, 0], ["Bi", "1a", 0, 0.2317, 0.7913], ["Bi", "1a", 0.1659, 0.5438, 0.279], ["Bi", "1a", 0.1755, 0.9398, 0.7232], ["Bi", "1a", 0.4211, 0.2152, 0.2073], ["Bi", "1a", 0.422, 0.5413, 0.9547], ["Bi", "1a", 0.4907, 0.4574, 0.5228], ["Bi", "1a", 0.4928, 0.7879, 0.2731], ["Bi", "1a", 0.7452, 0.0005, 0.7999], ["Bi", "1a", 0.7475, 0.4618, 0.1974], ["Bi", "1a", 0.911, 0.7639, 0.6374], ["Bi", "1a", 0.9328, 0.0491, 0.512], ["Pt", "1a", 0.4567, 0.5019, 0.2389], ["Cl", "1a", 0.1252, 0.2527, 0.257], ["Cl", "1a", 0.125, 0.5742, 0.9894], ["Cl", "1a", 0.1947, 0.5045, 0.5713], ["Cl", "1a", 0.1959, 0.8399, 0.3129], ["Cl", "1a", 0.3846, 0.2534, 0.9129], ["Cl", "1a", 0.4537, 0.8404, 0.9828], ["Cl", "1a", 0.4608, 0.1649, 0.4926], ["Cl", "1a", 0.5282, 0.7508, 0.5649], ["Cl", "1a", 0.7177, 0.1633, 0.1711], ["Cl", "1a", 0.7206, 0.4934, 0.9069], ["Cl", "1a", 0.7882, 0.4213, 0.4885], ["Cl", "1a", 0.7881, 0.7506, 0.2287]]}}, "notes_on_the_results": {"notes": ["DFT reaches this structure both by itself and after a learned potential has taken the relaxation's first steps. No distortion of lower symmetry was looked for, except any that an order of spins or orbitals brings, so the crystal may be unstable against one.", "The crystal's relaxation moved far from the starting structure.", "Through their 4 Cl, Bi3, Bi5 to Bi8 and Bi10 each share corners with 4 Bi (Bi–Cl–Bi 86 to 89°). That count leaves out Pt.", "The strongest bonds, judged by their lengths, form separate Bi₆PtCl₁₂ and Bi₆ groups, and the shortest contact between those is Bi–Cl at 3.41 Å.", "No moments survive from a start with parallel spins. The first, coarse run had moments, which died in the relaxation.", "The band gap is direct, at a point near k = (0.29, 0.04, 0.42). Here k is in the reciprocal axes of the conventional cell.", "Spin–orbit coupling changes the gap by at most a third, and on average narrows the direct gaps by under a third of the least one, so the bands are taken not to be inverted by it. Its band edges weren't searched for again with spin–orbit coupling, so its gap with that may be too wide."]}, "run_times": {"relaxation_and_ground_state": ["The learned potential PET-MAD, first guess at the structure, which DFT may not use (25 atoms): 16 s on 4 vCPUs (AMD EPYC).", "r²SCAN+rVV10 single point, 4 runs (25 atoms): from 17 s (12 k-points) to 72 s (48 k-points, spin-polarised) on 16 vCPUs (Intel Xeon), summing to 3.2 min.", "r²SCAN+rVV10 relaxation, 4 runs (25 atoms): from 47 s (8 k-points, 8 steps) to 9.2 min (36 k-points, spin-polarised, 18 steps) on 16 vCPUs, summing to 16 min.", "r²SCAN+rVV10 single point with band energies, 3 runs (25 atoms, 16 k-points): from 65 s (bands at 45 k-points) to 87 s (bands at 96 k-points) on 16 vCPUs, summing to 3.7 min.", "r²SCAN+rVV10+SOC single point with band energies (25 atoms, 12 k-points, bands at 16 k-points): 2.0 min on 16 vCPUs (Intel Xeon).", "Together these used 6.5 vCPU-hours."]}}